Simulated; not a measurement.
{"formula": "NbCrPt6", "space_group": "P4/mmm", "property": "relaxed structure and formation energy", "method": {"name": "r²SCAN", "program": "our DFT code", "known_error": "On magnetic metals in our tests, it missed measured formation enthalpies by 0.08 eV per atom and volumes by 2% on average. Its competing phases and elements may have used any of our builds. Put on one zero, their energies agreed within 0.13 meV per atom in nine of ten, but about one magnetic run in fifty ended in another state."}, "notes": ["A learned potential took the relaxation's first steps, and DFT finished it. No distortion of lower symmetry was looked for, except any that an order of spins or orbitals brings, so the crystal may be unstable against one.", "The values with spin–orbit coupling rest on a further run, with no atom moved and the spins started along c. All the others leave it out. In our tests on six compounds, our DFT code and VASP differed by 0.01 eV per atom on average in the coupling's effect on the formation energy.", "The hull is built from a list of measured and predicted phases of these elements, in the same method. Most of those were relaxed by a learned potential and then loosely by DFT, which in a few left the potential's cell as it was.", "In our tests the cohesive energies of 22 transition metals missed by 0.4 eV per atom on average, and a compound carries its elements' errors in proportion.", "The states at the Fermi level are averaged over about 0.1 eV.", "A label such as Pt1 counts that element's sites, in the structure's order.", "The formation energy is relative to bcc Nb, antiferromagnetic bcc Cr and fcc Pt.", "Our list of phases has no other structure of this formula, so none was compared.", "r²SCAN puts the magnetic metals Cr, Fe and Co too low in energy beside many of their compounds, so one that has been made can seem unstable, most of all where that element is among its competing phases. In our tests, the formation energies of CoSb, Co₂P, Zr₂Co, HfCo₂, FeGe, FeSi and Cr₃Si lay about 0.1 to 0.2 eV per atom above measured ones, but those of Pt's alloys with Cr or Fe (CrPt₃, FePt, FePt₃ and Fe₃Pt) lay about as far below.", "r²SCAN can give a metal moments that are too large, or that the real one lacks, and can choose the wrong order."], "caution": "Some of these results are doubtful; see the notes after them.", "values": {"formation_energy_eV_per_atom": -0.542, "energy_above_hull_meV_per_atom": 0, "cohesive_energy_eV_per_atom": 6.04, "band_gap_eV": 0.0, "states_at_fermi_level_per_eV_per_atom": 0.64, "unenhanced_sommerfeld_coefficient_mJ_per_K2_per_mol_of_atoms": 1.5, "density_g_per_cm3": 17.83, "volume_Å3_per_atom": 15.31, "magnetic_order": "ferromagnetic", "kind_of_order_is_decided_in_this_method": false, "net_moment_μB_per_formula_unit": 3.71, "formation_energy_with_spin_orbit_eV_per_atom": -0.521, "band_gap_with_spin_orbit_eV": 0.0, "states_at_fermi_level_with_spin_orbit_per_eV_per_atom": 0.67, "dimensions_of_bonding": 3, "is_polar": false, "nearest_neighbours_Å": {"Nb–Pt": 2.77, "Pt–Pt": 2.77, "Cr–Pt": 2.79}, "neighbours": {"Nb": "12 Pt (8 at 2.77 and 4 at 2.79 Å) [cuboctahedron]", "Cr": "12 Pt (4 at 2.79 and 8 at 2.80 Å) [cuboctahedron]", "Pt1": "8 Pt at 2.77 Å and 4 Nb at 2.79 Å [cuboctahedron]", "Pt2": "4 Cr at 2.79 Å and 8 Pt at 2.80 Å [cuboctahedron]", "Pt3": "2 Nb at 2.77 Å, 8 Pt (2 at 2.77, 4 at 2.79 and 2 at 2.80 Å) and 2 Cr at 2.80 Å [cuboctahedron]"}, "shortest_distances_of_other_pairs_Å": {"Nb–Cr": 3.93, "Nb–Nb": 3.95, "Cr–Cr": 3.95}, "lowest_mixture_of_other_formulas": [{"formula": "NbPt3", "space_group": "Pmmn", "share_of_atoms": 0.4, "formation_energy_eV_per_atom": -0.724, "structure_is_from": "the Materials Project"}, {"formula": "CrPt2", "space_group": "I4/mmm", "share_of_atoms": 0.375, "formation_energy_eV_per_atom": -0.413, "structure_is_from": "our own calculations"}, {"formula": "NbPt8", "space_group": "I4/mmm", "share_of_atoms": 0.225, "formation_energy_eV_per_atom": -0.415, "structure_is_by_analogy": true}], "energy_above_that_mixture_meV_per_atom": -5}, "structure": {"cell": {"a": 3.947, "c": 7.866}, "sites": [["Nb", "1a", 0, 0, 0], ["Cr", "1b", 0, 0, 0.5], ["Pt", "1c", 0.5, 0.5, 0], ["Pt", "1d", 0.5, 0.5, 0.5], ["Pt", "4i", 0, 0.5, 0.2467]], "relaxed_in": "r²SCAN", "before_relaxation": {"source": "a calculated one from the Alexandria database", "space_group": "P4/mmm", "cell": {"a": 3.971, "c": 7.921}, "sites": [["Nb", "1a", 0, 0, 0], ["Cr", "1b", 0, 0, 0.5], ["Pt", "1c", 0.5, 0.5, 0], ["Pt", "1d", 0.5, 0.5, 0.5], ["Pt", "4i", 0, 0.5, 0.2481]]}}, "notes_on_the_results": {"notes": ["The magnetic order is undecided, since the lowest states are too close to rank with confidence."]}, "run_times": {"relaxation_and_ground_state": ["The learned potential PET-OMat, first guess at the structure, which DFT may not use (8 atoms): 10 s on 4 vCPUs (AMD EPYC).", "Our DFT code, r²SCAN single point, 11 runs (spin-polarised): from 10 s (8 atoms, 64 k-points) to 33 s (8 atoms, 810 k-points) on 4 vCPUs (AMD EPYC), summing to 4.0 min.", "Our DFT code, r²SCAN single point, 4 runs (spin-polarised): from 13 s (16 atoms, 150 k-points, light settings) to 27 s (16 atoms, 392 k-points) on 16 vCPUs (AMD EPYC), summing to 77 s.", "Our DFT code, r²SCAN relaxation, 2 runs (8 atoms, spin-polarised, 4 steps): 12 s (294 k-points) and 17 s (810 k-points) on 16 vCPUs (AMD EPYC).", "Our DFT code, r²SCAN single point with band energies (8 atoms, 784 k-points, bands at 186 k-points, spin-polarised): 15 s on 16 vCPUs (AMD EPYC).", "Our DFT code, r²SCAN single point with density of states (8 atoms, 144 k-points, 1,152-point k-mesh for the density of states, spin-polarised): 14 s on 16 vCPUs (AMD EPYC).", "Our DFT code, r²SCAN+SOC single point with density of states (8 atoms, 144 k-points, 1,152-point k-mesh for the density of states): 27 s on 16 vCPUs (AMD EPYC).", "Together these used 60 vCPU-minutes."]}}